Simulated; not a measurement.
{"formula": "Sr2Ti6O11N2", "space_group": "Cm", "property": "Bader charges", "method": {"name": "r²SCAN, with Bader's analysis of the density", "program": "our DFT code", "known_error": "In our tests on over 100 crystals, our DFT code's and VASP's mean charges of an element differed by 0.01 e in the median, and by about 0.3 e at most, in perchlorates, where our DFT code's match a calculation with all the electrons."}, "notes": ["Sites are numbered by element in the order of the structure's list, and are given only where an element's atoms differ by 0.05 e or more.", "A Bader charge is not an oxidation state: in a salt it's usually smaller, and in an alloy it also counts how the atoms share the space.", "Our own script averages the atoms' charges, and gives any maximum of the density on a bond between two like atoms of a non-metal or metalloid to those atoms.", "The remaining notes are on the crystal's structure and ground state.", "The gap in r²SCAN is typically 20 to 30% too narrow, by our tests."], "caution": "The crystal's structure or ground state is in some doubt; see the notes after the results.", "values": {"mean_charges_e": {"Sr": 1.68, "Ti": 2.26, "O": -1.26, "N": -1.51}, "charges_of_unlike_sites_e": {"Ti1": 2.19, "Ti2": 2.26, "Ti3": 2.33, "Ti4": 2.23, "Ti5": 2.22, "Ti6": 2.31, "O1": -1.29, "O2": -1.25, "O3": -1.24, "O4": -1.3, "O5": -1.24, "O6": -1.28, "O7": -1.22, "O8": -1.2, "O9": -1.3, "O10": -1.31, "O11": -1.26, "N1": -1.46, "N2": -1.55}, "mean_basin_volumes_Å3": {"Sr": 17.7, "Ti": 7.1, "O": 13.9, "N": 14.0}}, "structure": {"cell": {"a": 14.854, "b": 3.848, "c": 9.23, "beta": 99.22}, "sites": [["Sr", "2a", 0, 0, 0], ["Sr", "2a", 0.0907, 0, 0.5389], ["Ti", "2a", 0.3032, 0, 0.9863], ["Ti", "2a", 0.3841, 0, 0.3098], ["Ti", "2a", 0.4256, 0, 0.6696], ["Ti", "2a", 0.6668, 0, 0.8524], ["Ti", "2a", 0.7202, 0, 0.1931], ["Ti", "2a", 0.7804, 0, 0.521], ["O", "2a", 0.3052, 0, 0.5201], ["O", "2a", 0.3957, 0, 0.8561], ["O", "2a", 0.4357, 0, 0.1494], ["O", "2a", 0.479, 0, 0.4711], ["O", "2a", 0.5484, 0, 0.749], ["O", "2a", 0.619, 0, 0.0438], ["O", "2a", 0.6752, 0, 0.3689], ["O", "2a", 0.7074, 0, 0.6548], ["O", "2a", 0.7969, 0, -0.0051], ["O", "2a", 0.8509, 0, 0.3321], ["O", "2a", 0.9069, 0, 0.6442], ["N", "2a", 0.1901, 0, 0.8611], ["N", "2a", 0.256, 0, 0.1792]], "relaxed_in": "r²SCAN", "starting_structure": "a calculated one from the Materials Project"}, "ground_state": {"method": "r²SCAN", "program": "our DFT code", "energy_above_hull_meV_per_atom": 38, "magnetic_order": "none"}, "notes_on_the_results": {"notes": ["The remaining notes are on the crystal's structure and ground state.", "Learned potentials relaxed some other structures of this formula and put them higher, and DFT didn't calculate them, so one may still be lower."]}, "run_times": {"this_property": ["Our DFT code, r²SCAN single point with Bader charges (21 atoms, 144 k-points): 20 s on 16 vCPUs (AMD EPYC)."]}}